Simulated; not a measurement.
{"formula": "NaAg(CO3)2", "space_group": "R-3", "property": "relaxed structure and formation energy", "method": {"name": "r²SCAN", "program": "dft", "known_error": "On oxides and halides in our tests, it missed measured formation enthalpies by 0.07 eV per atom and volumes by 1% on average. Its competing phases and elements may have used any of our builds. Put on one zero, their energies agreed within 0.13 meV per atom in nine of ten, but about one magnetic run in fifty ended in another state."}, "notes": ["A learned potential took the relaxation's first steps, and DFT finished it. No distortion of lower symmetry was looked for, except any that an order of spins or orbitals brings, so the crystal may be unstable against one.", "The hull is built from a list of measured and predicted phases of these elements, in the same method. Most of those were relaxed by a learned potential and then loosely by DFT, which in a few left the potential's cell as it was.", "In our tests the cohesive energies of 22 transition metals missed by 0.4 eV per atom on average, and a compound carries its elements' errors in proportion.", "The formation energy is relative to bcc Na, fcc Ag, graphite and O₂ molecules.", "Our list of phases has no other structure of this formula, so none was compared.", "r²SCAN can choose the wrong magnetic order, or give one to a crystal that really has none."], "caution": "Some of these results are doubtful; see the notes after them.", "structure": {"cell": {"a": 4.87, "c": 16.443}, "sites": [["Na", "3a", 0, 0, 0], ["Ag", "3b", 0, 0, 0.5], ["C", "6c", 0, 0, 0.2417], ["O", "18f", 0.0027, 0.2644, 0.243]], "relaxed_in": "r²SCAN", "before_relaxation": {"source": "a calculated one from the Alexandria database", "space_group": "R-3", "cell": {"a": 4.982, "c": 16.909}, "sites": [["Na", "3a", 0, 0, 0], ["Ag", "3b", 0, 0, 0.5], ["C", "6c", 0, 0, 0.2421], ["O", "18f", 0.0018, 0.2603, 0.2433]]}}, "values": {"formation_energy_eV_per_atom": -1.21, "energy_above_hull_meV_per_atom": 29, "cohesive_energy_eV_per_atom": 4.83, "band_gap_eV": 0.59, "gap_is_direct": false, "least_direct_gap_eV": 0.75, "density_g_per_cm3": 3.7, "volume_Å3_per_atom": 11.26, "magnetic_order": "ferromagnetic", "kind_of_order_is_decided_in_this_method": false, "net_moment_μB_per_formula_unit": 2.0, "dimensions_of_bonding": 3, "is_polar": false, "nearest_neighbours_Å": {"C–O": 1.28, "Ag–O": 2.2, "Na–O": 2.35}, "neighbours": {"Na": "6 O at 2.35 Å [NaO₆ octahedron, angles 84 to 96°]", "Ag": "6 O at 2.20 Å [AgO₆ octahedron]", "C": "3 O at 1.28 Å", "O": "1 C at 1.28 Å, 1 Ag at 2.20 Å and 1 Na at 2.35 Å"}, "shortest_distances_of_other_pairs_Å": {"Na–Ag": 3.93}, "lowest_mixture_of_other_formulas": [{"formula": "Na2Ag(CO3)2", "space_group": "P2_1/c", "share_of_atoms": 0.55, "formation_energy_eV_per_atom": -1.459, "structure_is_by_analogy": true}, {"formula": "CO2", "space_group": "Pa-3", "share_of_atoms": 0.225, "formation_energy_eV_per_atom": -1.365, "structure_is_from": "the Materials Project"}, {"formula": "Ag2CO3", "space_group": "P2_1/m", "share_of_atoms": 0.15, "formation_energy_eV_per_atom": -0.85, "structure_is_from": "the Materials Project"}, {"formula": "O2", "space_group": "C2/m", "share_of_atoms": 0.075, "formation_energy_eV_per_atom": -0.028, "structure_is_from": "the Materials Project"}], "energy_above_that_mixture_meV_per_atom": 29}, "notes_on_the_results": {"notes": ["Through its 6 O, Na shares corners with 6 Ag and 6 C. Through its 6 O, Ag shares corners with 6 Na and 6 C. Through its 3 O, C shares corners with 3 Na and 3 Ag.", "The magnetic order is undecided, since the lowest states are too close to rank with confidence.", "The band gap runs from the top of the valence bands at the zone-boundary point k = (0.5, 0, 0.5) in the majority spin to the bottom of the conduction bands at a point near k = (0.19, 0.14, 1.46) in the other. The least direct gap within one spin lies at the zone-boundary point k = (0, 0.5, 1). Here k is in the reciprocal axes of the conventional cell.", "Without a U, the gap in r²SCAN of a compound with moments on an open d shell can be several times too narrow."]}, "run_times": {"relaxation_and_ground_state": ["The learned potential PET-MAD, first guess at the structure, which DFT may not use (10 atoms): 15 s on 4 vCPUs (AMD EPYC).", "r²SCAN single point, 6 runs: from 5 s (10 atoms, 100 k-points, light settings) to 13 s (10 atoms, 256 k-points, spin-polarised, light settings) on 4 vCPUs (Intel Xeon), summing to 54 s.", "r²SCAN single point, 6 runs (spin-polarised): from 7 s (20 atoms, 64 k-points, light settings) to 15 s (20 atoms, 256 k-points) on 16 vCPUs, summing to 61 s.", "r²SCAN relaxation (10 atoms, 196 k-points, spin-polarised, 7 steps): 14 s on 16 vCPUs (Intel Xeon).", "r²SCAN single point with band energies, 3 runs (10 atoms, 8×8×8 k-mesh, spin-polarised): from 11 s (bands at 59 k-points) to 17 s (bands at 248 k-points) on 16 vCPUs (Intel Xeon), summing to 43 s.", "Together these used 36 vCPU-minutes."]}}